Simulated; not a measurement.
{"property": "XPS core-level shifts at a defect", "host": "α-Al₂O₃", "formula": "Al2O3", "space_group": "R-3c", "defect": "Si on a site of Al next to Si on a site of Al", "symbol": "Si_Al–Si_Al(-2)", "charge": -2, "series": ["Core-level shifts of Si in α-Al₂O₃", "Core-level shifts of the host's atoms around a guest on a site of Al next to Si on a site of Al in α-Al₂O₃"], "method": "Every value is calculated by DFT, and not measured, in the plane-wave PAW program VASP 6.6.1. The cell has 190 sites, on a lattice from r²SCAN in our DFT code, with one mean-value k-point, a cutoff of 410 eV and the PAW files Al_GW, O and Si_GW. The start is the lowest state of this charge in an earlier search of many sites, shapes and spins, in r²SCAN and HSE06. Its relaxation is in the meta-GGA r²SCAN, as a closed shell. That state's bonds, charges and core levels are used to choose at most three atoms, within 5.5 Å of the defect. On that structure, r²SCAN, the screened hybrid HSE06 and the GGA PBEsol give each one's binding energy as the difference of two total energies (ΔSCF), without and with a whole core hole. Its electron leaves the cell, the valence electrons relax, and the atoms and the other core electrons are held. The hole has no spin, and there is no spin–orbit coupling. Such an energy holds a constant of the PAW file, so only its shift is given, from a reference in the same supercell. Our own code aligns each cell with the perfect one by its far atoms' core levels, and takes out the potential of a charged defect's images, as Kumagai and Oba's point charges (Phys. Rev. B 89, 195205) in the crystal's calculated static permittivity. Bader charges are from critic2, with the smooth valence density summed in the whole density's basins, so they can differ from all-electron ones. The warm-ups start from neutral atoms' density, which in a charged cell draws a harmless warning from VASP's mixer (BRMIX).", "definitions": "A positive shift is to a higher binding energy. It's that between two peaks of one sample, with one Fermi level, in the limit of few defects. A defect that moves the Fermi level also moves all the peaks together, which isn't counted. A charged defect's own potential is counted, with no screening by free carriers or by a nearby defect of the other sign. The initial-state part is from the Kohn–Sham core level in the ground state, and the screening part is the rest, which is negative where the electrons screen the hole better than at the reference. The final state is the one that an SCF with a closed shell reached, and there are no satellites, widths or intensities. Few atoms lie beside a dilute defect, so a shift doesn't show that its peak could be seen. A small v is a vacancy.", "lab_check": "This method missed its lab check, whose mark was a mean miss of 25%. On 36 shifts of a host's atom with one or two known bonds changed, r²SCAN's mean miss was 0.63 eV, or 56% of the measured shifts' mean size (59% in HSE06 and 52% in PBEsol). Of the 34 that were measured at 0.3 eV or more, it gave 33 the right sign and 1 almost no shift, but it gave the smaller shift of Si–H in silicon the wrong sign. All are lines of O, C, Si, Ge or As, so no metal's line was checked, and none was measured at a lone defect in a bulk crystal. They are of the same bond at a surface, at an interface or in a film, where its strain, screening and charge differ. Our shift was too large in 13 of the 14 where our defect was charged (mostly O–H), and too small in 15 of the 22 where it was neutral. On 6 shifts between two forms of a guest, mostly in heavily doped or implanted samples, r²SCAN's mean miss was 2.55 eV (89%), with every sign right. Most of that miss is from two shifts in SiO₂ between forms of opposite charge, which it made about 2.5 times too large.", "known_error": "In our tests in r²SCAN, a cell about twice as large moved 35 shifts at 16 charged defects by a mean 0.02 eV (1.5% of their mean size) and at most 0.08, and 12 shifts at 6 neutral ones by a mean 0.04 eV (6%) and at most 0.15, at a deep defect in silicon. A cutoff of 600 eV with harder PAW files for the light elements moved 20 shifts by a mean 0.01 eV (0.7%). Like atoms' core levels in the perfect cells differ by up to 0.04 eV, and mostly by under 0.01, so a shift of under 0.1 eV means little. Searching 61 defects again, with three times the random moves, found a lower state at 7 of their 183 stable charges (4%).", "notes": ["In r²SCAN 0.86 electrons lie in Bader basins with no nucleus, in the vacancy or in bonds, and no atom's charge counts them.", "In our tests on a few gas molecules, the frozen core of this PAW file for Si made Si 2p shifts about 10% larger than all-electron ΔSCF's in PySCF with bonds to F or Cl, and about 20% with bonds to O."], "lines": [{"line": "Si 2p", "atom": "Si1", "which": "the defect's own Si", "neighbours_in_r²SCAN": "3 O at 1.89 Å, 1 Si at 2.17 Å and 1 Al at 2.45 Å", "Bader_charge_in_r²SCAN_e": 1.51, "against": "the line of Si_Al(+1) in the same crystal", "shift_eV": {"r²SCAN": -5.35, "HSE06": -5.19, "PBEsol": -4.93}, "agreement_between_methods": "The three methods agree on the sign. They span 0.42 eV, or 8% of their mean size.", "parts_in_r²SCAN_eV": {"initial_state": -5.01, "screening": -0.34}, "alignment_and_images_included_in_r²SCAN_eV": -0.92, "reference_sites_in_r²SCAN": [{"neighbours": "6 O at 1.76 to 1.87 Å", "Bader_charge_e": 3.21}]}, {"line": "Si 2p", "atom": "Si2", "which": "the defect's own Si", "neighbours_in_r²SCAN": "3 O at 1.64 Å and 1 Si at 2.17 Å", "Bader_charge_in_r²SCAN_e": 2.73, "against": "the line of Si_Al(+1) in the same crystal", "shift_eV": {"r²SCAN": -3.55, "HSE06": -3.51, "PBEsol": -3.33}, "agreement_between_methods": "The three methods agree on the sign. They span 0.22 eV, or 6% of their mean size.", "parts_in_r²SCAN_eV": {"initial_state": -3.61, "screening": 0.06}, "alignment_and_images_included_in_r²SCAN_eV": -0.93, "reference_sites_in_r²SCAN": [{"neighbours": "6 O at 1.76 to 1.87 Å", "Bader_charge_e": 3.21}]}, {"line": "O 1s", "atom": "O5", "which": "the O whose bonds the defect changes most, or one of several such, which is on or near a site of its own, 1.6 Å from the nearest part of the defect", "neighbours_in_r²SCAN": "1 Si at 1.64 Å and 2 Al at 1.84 to 1.85 Å", "Bader_charge_in_r²SCAN_e": -1.66, "against": "the line of O in the perfect crystal", "shift_eV": {"r²SCAN": -0.18, "HSE06": -0.17, "PBEsol": -0.23}, "agreement_between_methods": "The three methods agree on the sign. They span 0.06 eV, or 31% of their mean size.", "parts_in_r²SCAN_eV": {"initial_state": -0.22, "screening": 0.04}, "alignment_and_images_included_in_r²SCAN_eV": -0.57, "reference_sites_in_r²SCAN": [{"neighbours": "4 Al at 1.86 to 1.97 Å", "Bader_charge_e": -1.67}]}], "structure_in_r²SCAN": {"shape": "One Si lies between the sites, with 3 O at 1.89 Å, 1 Si at 2.17 Å and 1 Al at 2.45 Å. One Si lies between the sites, with 3 O at 1.64 Å and 1 Si at 2.17 Å. A 6-fold site of Al is empty, 3.78 Å from the Si and 1.62 Å from the Si. A 6-fold site of Al is empty, 1.13 Å from the Si and 1.03 Å from the Si. The two empty sites are 2.65 Å apart. Those two atoms are 2.17 Å apart.", "largest_force_eV_per_Å": 0.02, "triplet_above_the_closed_shell_at_this_structure_and_k_point_eV": 3.64, "nearest_and_most_shifted_atoms": {"columns": "atom, x, y and z (Å from the defect's middle), Bader charge (e), and initial-state shift (eV; Al 2p, O 1s and Si 2p) from its own site in the perfect crystal, or for one of the defect's own atoms from its reference", "rows": ["Si1 0.000 0.000 1.771 +1.51 -5.01", "Si2 0.001 0.000 -0.397 +2.73 -3.61", "O3 0.859 -1.340 -0.788 -1.66 -0.21", "O4 0.732 1.412 -0.788 -1.66 -0.22", "O5 -1.588 -0.073 -0.788 -1.66 -0.22", "O6 -1.038 -1.568 1.564 -1.69 -0.45", "O7 -0.838 1.683 1.564 -1.69 -0.45", "O8 1.878 -0.116 1.564 -1.69 -0.45", "O9 -1.039 1.487 -2.923 -1.64 -2.18", "O10 -0.767 -1.644 -2.923 -1.64 -2.18", "O11 1.808 0.157 -2.923 -1.64 -2.18", "Al12 0.001 0.000 4.225 +2.47 -0.50", "O13 -1.843 0.104 3.727 -1.69 -0.70", "O14 1.013 1.545 3.727 -1.69 -0.70", "O15 0.833 -1.649 3.727 -1.69 -0.70", "Al16 -2.339 1.374 -1.644 +2.51 -0.85", "Al17 -2.334 -1.359 -3.677 +2.51 -0.91", "Al18 -0.009 2.701 -3.677 +2.51 -0.91", "Al19 2.345 -1.342 -3.677 +2.51 -0.91", "Al20 -2.348 1.382 -4.208 +2.50 -0.91", "Al21 2.372 1.343 -4.208 +2.50 -0.91"]}, "references": {"Si_Al(+1)": "One Si lies on a 6-fold site of Al, with 6 O at 1.76 to 1.87 Å."}, "primitive_cell_Å": ["-4.7596 0.0000 0.0000", "2.3798 -4.1219 0.0000", "-2.3798 1.3740 4.3321"], "supercell_matrix": [[-2, -3, -1], [0, 2, -1], [3, 0, -1]], "nearest_image_Å": 12.7}, "run_times": ["r²SCAN relaxation in VASP, with core levels and a triplet's single point, 2 runs (190 atoms): 410 to 930 s each on 16 vCPUs (AMD EPYC).", "r²SCAN relaxation of the perfect cell in VASP, with core levels and Bader charges (190 atoms): 284 s on 16 vCPUs (AMD EPYC).", "r²SCAN single point in VASP, and its Bader charges in critic2, 3 runs (190 atoms): 226 to 294 s each on 16 vCPUs (AMD EPYC).", "r²SCAN single points without a core hole and with each, in VASP, from a semilocal warm-up, 3 runs (190 atoms): 301 to 1,088 s each on 16 vCPUs (AMD EPYC, Intel Xeon).", "HSE06 single point without a core hole, in VASP, from a semilocal warm-up, 3 runs (190 atoms): 970 to 1,127 s each on 16 vCPUs (AMD EPYC).", "HSE06 single point with a core hole, in VASP, from a semilocal warm-up, 5 runs (190 atoms): 1,050 to 1,300 s each on 16 vCPUs (AMD EPYC, Intel Xeon).", "PBEsol single points without a core hole and with each, in VASP, from a semilocal warm-up, 3 runs (190 atoms): 247 to 487 s each on 16 vCPUs (AMD EPYC).", "PBEsol single point without a core hole, in VASP, from a semilocal warm-up (190 atoms): 63 s on 16 vCPUs (Intel Xeon)."]}